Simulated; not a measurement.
{"material": "amorphous Si₉₀Ge₁₀ oxide", "nominal_atomic_percent": {"Ge": 3.33, "O": 66.67, "Si": 30.0}, "how_its_cells_were_made": "The learned potential PET-MAD-S 1.6 cooled 6 melts of about 100 atoms (starting temperature 4200 to 4500 K) at 93 to 99 K/ps, with its pressure corrected to DFT's, to 45% of their starting temperature, and then to 300 K in a few ps. VASP, in r²SCAN+rVV10 without spin, then relaxed each glass's atoms and volume at 0 K. Springs kept the hot anions from pairing. So fast a quench leaves more disorder than a real glass has, and the composition may really crystallise or unmix.", "cells": 6, "density": {"method": "The volume that VASP's r²SCAN+rVV10 gave after the learned potential's quench.", "known_error": "It was 4% from the measured density (root mean square) in 45 oxide glasses and dense films.", "g_per_cm3": 2.36}, "thermal_conductivity": {"method": "Calculated by the harmonic theory of Allen and Feldman, in r²SCAN+rVV10 without spin, by our plane-wave PAW DFT code. That relaxed each cell's atoms again at its volume, to 0.003 eV/Å, and found its force constants by perturbation theory, at 500 eV and Γ. They were interpolated to 4×4×4 wavevectors, with the long-ranged forces of the Born charges. A mode's diffusivity sums its couplings to the others by the heat flux, and we gave that sum's delta function a Gaussian's standard deviation of 1.5 meV, which is four spacings of the lower half of the modes. The modes have Bose–Einstein statistics, and the structure is frozen at every temperature. Anharmonicity, the long free paths of sound waves, any electrons' heat and a film's interfaces are left out.", "known_error": "It usually reads low, and it failed its check on films. For about 55 bulk oxide glasses at room temperature, it gave a median 0.8 of the measured value, and 0.65 to 1.1 for eight in ten. About a quarter of those were measured as diffusivities, which we multiplied by our own heat capacities. For 19 oxide and nitride films the median was 0.8 too, but that range was 0.5 to 1.6, and it predicted the changes between one laboratory's films no better than assuming none. In–Zn and In–Ga–Zn oxides read 0.45 to 0.75, and no oxide of Hf or Zr could be checked. Other temperatures are nearly unchecked, and the cold values can be much lower still, as Si₃N₄'s was at 100 K.", "numerical_tests": "In tests on three to fourteen oxide cells each, other k-points, a higher cutoff or HSE06 moved the value at 300 K by under 2%. Twice the atoms moved Al₂O₃'s by 2%, and SiO₂'s by −1 ± 8%. VASP's force constants, with our own sum, agreed within 3% in two cells.", "at_300_k_w_per_m_k": 0.869, "its_standard_error_over_the_cells": 0.02, "by_cell_at_300_k_w_per_m_k": {"1": 0.903, "2": 0.807, "3": 0.89, "4": 0.809, "5": 0.927, "6": 0.876}, "thermal_diffusivity_at_300_k_mm2_per_s": 0.532, "by_temperature_w_per_m_k": {"100 K": 0.447, "150 K": 0.613, "200 K": 0.726, "250 K": 0.808, "300 K": 0.869, "400 K": 0.954, "500 K": 1.01, "600 K": 1.04}}, "minimum_thermal_conductivity": {"method": "Cahill and Pohl's formula, for comparison, with the speeds of sound from Voigt's averages of VASP's r²SCAN+rVV10 elastic constants. For those a learned potential proposed how the ions follow a strain.", "known_error": "For about 75 oxides and nitrides, the value at 300 K was a median 1.0 times the measured one, and 0.7 to 1.6 for eight in ten. Such cells' Young's moduli average about a fifth under the measured ones, so the speeds are probably a tenth low.", "longitudinal_and_transverse_speeds_km_per_s": [5.68, 3.43], "at_300_k_w_per_m_k": 1.0, "at_high_temperature_w_per_m_k": 1.1}, "thermodynamics": {"method": "Our harmonic sums over the same r²SCAN+rVV10 modes of our DFT code, at constant volume.", "known_error": "They weren't checked against measurements. They leave out anharmonicity, expansion, the glass transition and the configurational entropy.", "heat_capacity_j_per_g_k": {"100 K": 0.249, "150 K": 0.39, "200 K": 0.508, "250 K": 0.608, "300 K": 0.693, "400 K": 0.822, "500 K": 0.911, "600 K": 0.971}, "vibrational_entropy_at_300_k_j_per_k_and_mole_of_atoms": 14.3, "zero_point_energy_mev_per_atom": 103.0}, "vibrations": {"method": "Our sums over the same harmonic r²SCAN+rVV10 modes and Allen–Feldman diffusivities of our DFT code, with the cells pooled. A participation ratio is 1 where all atoms share a mode's energy equally.", "known_error": "They weren't checked against measurements. In four cells of various glasses, VASP's wavenumbers agreed within about 5 cm⁻¹ (root mean square). So small a cell describes the lowest band poorly, and overstates a localised mode's participation ratio.", "columns": ["per cent of the modes", "their mean diffusivity in mm²/s", "per cent of the conductivity at 300 K", "their mean participation ratio at Γ", "per cent of the infrared intensity at Γ, by the Born charges of every cell"], "by_wavenumber_per_cm": {"0 to 100": [6.1, 0.991, 18.9, 0.48, 0.0], "100 to 200": [11.6, 0.826, 28.8, 0.5, 0.3], "200 to 300": [12.2, 0.603, 20.6, 0.48, 1.2], "300 to 400": [13.3, 0.428, 14.2, 0.48, 4.3], "400 to 500": [11.3, 0.323, 8.0, 0.46, 9.9], "500 to 600": [5.2, 0.234, 2.2, 0.36, 2.0], "600 to 700": [5.3, 0.271, 2.1, 0.31, 2.5], "700 to 800": [6.3, 0.292, 2.2, 0.29, 3.5], "800 to 900": [7.2, 0.153, 1.1, 0.21, 7.0], "900 to 1000": [4.2, 0.068, 0.2, 0.09, 17.8], "1000 to 1100": [8.4, 0.17, 0.7, 0.21, 38.7], "1100 to 1200": [6.9, 0.284, 0.8, 0.23, 10.8], "1200 to 1300": [2.0, 0.212, 0.1, 0.11, 2.0]}}, "dielectric_response": {"method": "Perturbation theory in r²SCAN+rVV10 by our DFT code, on a shifted 2×2×2 mesh, with the ions' part from the harmonic modes at Γ. One soft mode can dominate that part in a cell, so these are medians over every cell.", "known_error": "These weren't themselves checked against measurements. In 356 oxide cells both constants were a median 2% above those of a method in VASP, whose static constant erred by about 25% against measured oxides. That one was 1.6 to 1.8 times too high for five of nine films with much La or Zr, and only 0.4 to 0.6 of the four highest measured constants, those of Nb₂O₅, SrTa₂O₆, LaLuO₃ and a bismuth borate.", "electronic_dielectric_constant": 2.15, "static_dielectric_constant": 3.87, "mean_born_charges_e": {"Ge": 3.17, "O": -1.59, "Si": 3.2}}, "run_times": ["r²SCAN+rVV10 relaxation, perturbation theory with a field and Allen–Feldman sums in our DFT code, 6 runs (99 to 102 atoms): 410 to 798 s each on 16 vCPUs (AMD EPYC)."]}